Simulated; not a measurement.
{"formula": "K2TlF3", "space_group": "C2/m", "property": "orbital make-up of the electronic states", "method": {"name": "r²SCAN, with Löwdin's projections of the states", "program": "our DFT code", "known_error": "In our tests on 61 crystals, our DFT code and VASP agreed within 0.05 eV on a centre and 1 point on a share nine times in ten, but another choice of orbitals often changes a share by 10 to 60% of itself, and typically moves a centre by 0.1 eV, or by 0.3 for an early metal's d and 0.7 for a metal's p."}, "notes": ["Our DFT code projects the states on free atoms' orbitals, made orthogonal by Löwdin's method, and our own script averages over energy, so counts and shares are approximate.", "A shell's centre is the mean energy of the middle 80% of its filled states, over all its element's atoms, and its marks are the means around their 10% and 90% points. Its count includes its share of the bonds, so a formally empty shell has one too.", "What a shell has below the lowest energy that is counted, as in the 2s bands of N, O and F, is left out, so its count can be short.", "Energies are from the valence-band top, and states are counted down to −12 eV, or −17 for K 3p and Tl 6s. A shell may have gaps between its marks, so its centre is a mean and needn't be a level. Weight in a distant band can pull a mark far out, and the centre too.", "The shares of the highest filled and the lowest empty state are means over any states that are degenerate with them. Those within 0.3 eV can differ, since a flatter band nearby can outweigh that state.", "The rest of the states lies in shells that aren't named, such as most elements' outer s, or in no orbital, as between the atoms. Most metals' empty p shells aren't projected on, so their neighbours' counts and shares take in part of that weight.", "These states are calculated without spin–orbit coupling, which would split Tl 6p.", "The remaining notes are on the crystal's structure and ground state.", "Without spin–orbit coupling, the gap in r²SCAN of a halide of Tl or Pb is typically about 10% too narrow.", "With spin–orbit coupling a gap in r²SCAN is usually too narrow, so it needn't be nearer the real one than the gap without."], "structure": {"cell": {"a": 6.606, "b": 11.439, "c": 6.64, "beta": 109.39}, "sites": [["K", "2a", 0, 0, 0], ["K", "2d", 0, 0.5, 0.5], ["K", "4g", 0, 0.332, 0], ["Tl", "4h", 0, 0.1664, 0.5], ["F", "4i", 0.2617, 0, 0.7594], ["F", "8j", 0.2493, 0.3377, 0.7605]], "relaxed_in": "r²SCAN", "starting_structure": "a calculated one from the Alexandria database"}, "values": {"filled_shells": {"K 3p": {"electrons_per_atom": 6.0, "centre_eV": -11.35, "lower_mark_eV": -11.5, "upper_mark_eV": -11.2}, "Tl 6s": {"electrons_per_atom": 1.8, "centre_eV": -2.69, "lower_mark_eV": -4.4, "upper_mark_eV": -0.2}, "Tl 6p": {"electrons_per_atom": 0.5, "centre_eV": -2.61, "lower_mark_eV": -6.2, "upper_mark_eV": -2.1}, "F 2p": {"electrons_per_atom": 5.8, "centre_eV": -2.13, "lower_mark_eV": -2.8, "upper_mark_eV": -1.5}}, "shares_within_0.3_eV_of_the_valence_band_top_percent": {"F 2p": 54, "Tl 6s": 43, "Tl 6p": 1, "the rest": 2}, "shares_within_0.3_eV_of_the_conduction_band_bottom_percent": {"Tl 6p": 74, "F 2p": 10, "the rest": 16}, "shares_of_the_highest_filled_state_percent": {"F 2p": 50, "Tl 6s": 50, "the rest": 1}, "shares_of_the_lowest_empty_state_percent": {"Tl 6p": 72, "F 2p": 10, "the rest": 17}}, "ground_state": {"method": "r²SCAN", "program": "our DFT code", "energy_above_hull_meV_per_atom": 19, "magnetic_order": "none"}, "notes_on_the_results": {"notes": ["The highest energy at which K 3p holds most of the states is −11.14 eV, and the next band begins 1.65 eV above that."]}, "run_times": {"this_property": ["Our DFT code, r²SCAN single point with density of states (12 atoms, 100 k-points, 900-point k-mesh for the density of states): 42 s on 16 vCPUs (Intel Xeon)."]}}